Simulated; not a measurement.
{"step": "C2H4* → CH2CH* + H*", "face": "MnP-type RhSi(011)", "about": "Part of a network of reactions for the thermal atomic layer deposition of RhSi on itself. The slab was cut from the crystal at rev-vdW-DF2's lattice (a = 5.570, b = 3.107, c = 6.393 Å), and is 7.0 Å thick, with its lowest 50% of atoms held and Si outermost. In rev-vdW-DF2 it had the lowest surface energy of 38 endings of 9 low-index faces that aren't polar, each in its smallest cell, at chemical potentials midway between those of the film's equilibria with its two neighbouring solids. In rev-vdW-DF2's tests of this slab with Cl, CO and an adatom, a finer k-mesh than the energies' moved an energy of adsorption by up to 0.02 eV (1.2%), and more held layers by 0.05 eV (3.8%), where the percentages are of those energies' mean size. The film is taken to be this form of the crystal, though it may grow in another, or be amorphous.", "method": "Plane-wave PAW DFT in our DFT code. rev-vdW-DF2 made the structures and vibrations, from starts that learned potentials proposed, and r²SCAN+rVV10, optB88-vdW and RPBE are single points on those structures. optB88-vdW is close kin to rev-vdW-DF2, so their agreement shows little, and RPBE has no dispersion, so it binds large fragments too weakly. A star marks what is adsorbed. Each fragment is alone in its cell on a clean face, where a film that grows is crowded and rough. Energies are electronic, with no zero-point energy unless they say so. The slab is Rh48Si48, with its lowest 48 atoms held, in a cell of 1.58 nm² by 22.5 Å, with a dipole correction. Its k-mesh is 2×2 shifted for structures and 2×2 shifted for energies, which are extrapolated from a Gaussian smearing of 0.2 eV. Each energy had a search for lower electronic states. rev-vdW-DF2's also tested for a magnet, and the other methods have spin only where it found one. Wavenumbers are with the slab held still, so by the reduced mass the stretch of a bond to one of its atoms is too low, by up to about half where that atom is much the lighter. Reactants and products are each at their lowest found, and apart, from runs that aren't among those timed here. Free molecules and solids were relaxed in rev-vdW-DF2 too, in cells and meshes of their own, and each method has one cutoff for them and the slab. Atoms count as bonded within 1.22 times the sum of their covalent radii plus 0.1 Å, and hollows of different stacking aren't told apart.", "search": "The learned potential PET-MAD began 18 scans and 40 guesses with the bonds half made, and refined the lowest, which it also tried at 24 other places. Another learned potential climbed from 32 copies of the lowest tops. DFT tried 3 of the lowest paths, and a lower one may exist. Moves between sites and conformers are taken to be faster than the step. One calculator jumped between all these structures, which is the likely cause of any warning on its trajectory's energy.", "known_errors": ["Against 15 barriers of small molecules on Ru, Rh, Ir and NiAl, derived from measurements (three are those of functionals that match molecular beams, one of them RPBE), the mean absolute error was 0.41 eV (46% of the mean size) in rev-vdW-DF2, 0.50 (55%) in r²SCAN+rVV10, 0.35 (39%) in optB88-vdW and 0.16 (18%) in RPBE. On average rev-vdW-DF2 put the 7 from the gas 0.56 eV (77%) too low, the 5 splittings on the surface 0.29 eV (31%) too low and the 3 recombinations 0.28 eV (22%) too high. In rev-vdW-DF2, 29 differences between them of over 0.2 eV (0.87 on average) were 58% off, and 86% had the right sign. So rev-vdW-DF2 missed our pass mark (0.2 eV and 25%, with differences under 50% off and 85% right in sign). RPBE met it. Trends between faces are barely tested. No measured case had a halogen, a precursor or a large ligand, or was on Mo or a silicide.", "A random 162 steps were searched again on PET-MAD alone, about three times as hard and from another seed. In rev-vdW-DF2 its top was over 0.1 eV lower (about 14% of a typical barrier) in 24, and that much higher in 11. Only 10 of the lower ones were converged saddles that lead to the products, and those were at most 0.5 eV lower.", "As a test of the program alone, VASP made r²SCAN+rVV10 single points on the same structures for 1099 steps of smaller fragments without spin. Its barriers differed from our DFT code's by a mean 0.004 eV (0.6% of their mean size), and by at most 0.03."], "outcome": "The top is a saddle that was converged on DFT's forces, with a negative curvature along its mode. DFT relaxations from its two sides gave the structures before and after it. Those could stop at 0.05 eV/Å, so either may be a shelf and no true minimum.", "top_above_the_reactants_eV": {"rev-vdW-DF2": 0.89, "r²SCAN+rVV10": 0.9, "optB88-vdW": 1.02, "RPBE": 1.12, "range": "0.23 eV, 23% of their mean size (0.13 eV without RPBE)"}, "top_above_the_free_molecule_eV": {"rev-vdW-DF2": -0.15, "r²SCAN+rVV10": -0.29, "optB88-vdW": -0.06, "RPBE": 0.59, "range": "0.88 eV, 323% of their mean size (0.23 eV without RPBE)", "signs": "differ, but only by RPBE's"}, "reaction_energy_eV": {"rev-vdW-DF2": 0.37, "r²SCAN+rVV10": 0.35, "optB88-vdW": 0.33, "RPBE": 0.31, "range": "0.06 eV, 18% of their mean size (0.04 eV without RPBE)", "signs": "agree"}, "rates": {"about": "By transition-state theory, at kT/h over the highest in free energy of the top and the two sides, with no tunnelling, diffusion or count of equivalent paths. Where two fragments meet, a constant is per site, and is to be multiplied by both coverages. The adsorbate's atoms vibrate harmonically on a rigid slab, with imaginary modes and those under 50 cm⁻¹ raised to that, which understates the entropy of what is loosely bound.", "°C": [200, 300, 400], "forward": {"rev-vdW-DF2_zero_point_change_to_the_top_eV": -0.16, "rev-vdW-DF2_prefactor_over_the_top_at_300_°C_per_s": "4.7e+12", "log10_rate_constant_per_s": {"rev-vdW-DF2": [4.9, 6.3, 7.3], "r²SCAN+rVV10": [4.8, 6.2, 7.2], "optB88-vdW": [3.5, 5.1, 6.3], "RPBE": [2.4, 4.2, 5.5], "range": [2.5, 2.1, 1.8], "range_without_RPBE": [1.4, 1.2, 1.0]}}, "backward": {"rev-vdW-DF2_zero_point_change_to_the_top_eV": -0.05, "rev-vdW-DF2_prefactor_over_the_top_at_300_°C_per_s": "4.0e+11", "log10_rate_constant_per_s": {"rev-vdW-DF2": [6.6, 7.5, 8.1], "r²SCAN+rVV10": [6.3, 7.2, 7.8], "optB88-vdW": [4.8, 6.0, 6.8], "RPBE": [3.5, 4.9, 5.9], "range": [3.1, 2.6, 2.2], "range_without_RPBE": [1.8, 1.5, 1.3]}}, "from_the_gas": {"about": "Of an ideal gas that is trapped at every collision, and then either leaves or takes this step, on 15 sites a nm².", "collisions_per_site_and_s_at_10_Pa": [15000.0, 14000.0, 13000.0], "log10_chance_per_collision": {"rev-vdW-DF2": [-1.8, -2.1, -2.4], "r²SCAN+rVV10": [-0.5, -1.0, -1.3], "optB88-vdW": [-2.7, -2.9, -3.0], "RPBE": [-9.7, -8.6, -7.9], "range": [9.2, 7.6, 6.6], "range_without_RPBE": [2.2, 1.9, 1.7]}}}, "in_rev-vdW-DF2": {"apart": {"C2H4*": "C to 1 Si (×2)", "CH2CH*": "C to 1 Si", "H*": "H to 1 Si"}, "along_the_path": {"before": {"eV_against_the_top_on_the_structures_mesh": -0.9, "parting_C1–H3_Å": 1.1, "bonded": "C to 1 Si (×2)"}, "top": {"eV_against_the_top_on_the_structures_mesh": 0.0, "parting_C1–H3_Å": 1.69, "bonded": "C to 1 Rh and 1 Si; H to 1 Rh; C to 1 Si"}, "after": {"eV_against_the_top_on_the_structures_mesh": -0.17, "parting_C1–H3_Å": 2.33, "bonded": "C to 1 Rh and 1 Si; H to 2 Rh; C to 1 Si"}}, "at_the_top": {"bonds_to_the_slab_Å": {"C1–Si(s)": [1.89], "C1–Rh(s)": [2.31], "H3–Rh(s)": [1.68], "C4–Si(s)": [1.94]}, "own_bonds_Å": {"C1–H2": 1.1, "C1–C4": 1.54, "C4–H5": 1.1, "C4–H6": 1.1}, "bader_charge_e": -1.24, "bader_charges_e": {"C1": -0.74, "H2": 0.05, "H3": -0.01, "C4": -0.58, "H5": 0.03, "H6": 0.02}, "work_function_eV": {"clean": 4.84, "with_it": 4.62}, "d_band_centre_of_the_bonded_atoms_when_clean_eV": -2.06, "largest_move_of_a_slab_atom_Å": 0.25, "wavenumbers_cm-1": "799i 148 289 355 478 508 593 665 932 958 1043 1055 1173 1369 1650 2921 2969 2980", "structure_Å": "C1 0.00 0.00 1.35; H2 0.54 -0.70 2.00; H3 1.47 -0.18 0.54; C4 -0.08 1.45 1.88; H5 -1.00 1.62 2.46; H6 0.78 1.68 2.52; Rh(s) 0.66 0.32 -0.83; Si(s) -1.32 -0.75 0.23; Si(s) -0.01 2.47 0.22"}}, "notes": ["No barrier was sought between the gas and its adsorbed state."], "run_times": ["a search for a fragment's poses with the learned potential PET-MAD (102 atoms): 158 s on 16 vCPUs (AMD EPYC).", "a search for a step's saddles with the learned potential PET-MAD (102 atoms): 596 s on 16 vCPUs (AMD EPYC).", "rev-vdW-DF2 search for a saddle and its ends in our DFT code, with the learned potential PET-MAD choosing the steps, 2 runs (102 atoms): 536 to 954 s each on 16 vCPUs (AMD EPYC).", "rev-vdW-DF2 relaxation of a slab in our DFT code (96 atoms): 34 s on 16 vCPUs (AMD EPYC).", "rev-vdW-DF2 single point on a slab in our DFT code, with a search for lower electronic states, 3 runs (96 to 102 atoms): 20 to 224 s each on 16 vCPUs (AMD EPYC).", "r²SCAN+rVV10 single point on a slab in our DFT code, with a search for lower electronic states, 2 runs (96 to 102 atoms): 98 to 198 s each on 16 vCPUs (AMD EPYC).", "optB88-vdW single point on a slab in our DFT code, with a search for lower electronic states, 2 runs (96 to 102 atoms): 34 to 37 s each on 16 vCPUs (AMD EPYC).", "RPBE single point on a slab in our DFT code, with a search for lower electronic states, 2 runs (96 to 102 atoms): 19 to 25 s each on 16 vCPUs (AMD EPYC).", "searches for saddles and their ends with a learned potential, and not DFT (102 atoms): 17 s on one shared H100.", "rev-vdW-DF2 force constants of an adsorbate by finite differences in our DFT code (102 atoms): 608 s on 16 vCPUs (AMD EPYC)."]}